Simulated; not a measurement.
{"material": "amorphous Hf₄₄Si₃₅Ti₂₁ oxide", "family": "amorphous high-κ oxides", "design": {"base": "Hf", "second": "Si", "second_percent": 35, "third": "Ti", "third_percent": 21, "fourth": null, "fourth_percent": 0, "nitrogen": 0}, "nominal_atomic_percent": {"Hf": 14.67, "O": 66.67, "Si": 11.67, "Ti": 7.0}, "method": "One cell of this glass, which learned potentials quenched from the melt and DFT then relaxed. One cell's values scatter about the glass's. Springs kept the hot anions from pairing. So fast a quench leaves more disorder than a real glass has, and the composition may really crystallise or unmix. VASP then calculated the cells in r²SCAN+rVV10 at one k-point, without spin. A cell counts as relaxed if no force is over 0.15 eV/Å. A learned potential proposes how the ions follow a strain or a field, and directions in which it slides are pinned. That can leave one cell's modulus a fifth too high. The moduli are Voigt's averages, an upper bound. Neighbours are counted within 1.32 times the cation's usual distance to its three nearest anions, and their means are over the cations. The mean bond length averages each kind of bond's median. The formation energy is from the elements' crystals and molecules, whose runs had their own cutoff and k-meshes, with no correction. The electrons' responses are plain r²SCAN's. The spectrum is of independent electrons on a finer mesh, with the empty bands raised by HSE06's shift. Tauc's line is fitted where α is 30,000 to 200,000 per cm, and no gap is given where it ends well below the cells' lowest transitions. The index is at 633 nm, from ε∞ in a finite field, with that spectrum's dispersion.", "check_against_measurements": {"summary": "Against measurements on dense films and bulk glasses of oxides and oxynitrides, this method's mean error, and its root-mean-square error in a change, were: density 1% low and 5% (45 cases); Young's modulus 18% low and 21% (29 cases); index 1% high and 3% (34 cases); dielectric constant κ 3% low and 37% (76 cases); Tauc gap 13% low and 23% (31 cases, and 1 with no value). Over amorphous materials of all sorts, they were 1% high and 2% for 50 bond lengths, and 1% high and 13% for 53 coordination numbers. No formation energy or thermal conductivity was compared.", "properties": {"density": {"bar": "met", "least_change_taken_as_resolved": "12%"}, "Young's modulus": {"bar": "missed, with an error in a change of 21% (23% among films), against a bar of 11% and 64% for predicting no change", "least_change_taken_as_resolved": "26%"}, "refractive index": {"bar": "missed, with an error in a change of 4.1% among films, against a bar of 3.5% and 19% for predicting no change", "least_change_taken_as_resolved": "7%"}, "dielectric constant κ": {"bar": "missed, with an error in a change of 37% (45% among films), against a bar of 15% and 90% for predicting no change", "least_change_taken_as_resolved": "57%"}, "Tauc gap": {"bar": "missed, with an error in a change of 23%, against a bar of 9% and 39% for predicting no change", "least_change_taken_as_resolved": "26%"}, "mean bond length": {"bar": "missed, with an error in a change of 2.7% among films, against a bar of 2% and 22% for predicting no change", "least_change_taken_as_resolved": "4%"}, "mean coordination number": {"bar": "missed, with an error in a change of 13% (15% among films), against a bar of 10% and 69% for predicting no change", "least_change_taken_as_resolved": "17%"}}}, "atoms_in_the_cell": {"Hf": 15, "O": 68, "Si": 12, "Ti": 7}, "density_g_per_cm3": 5.711, "youngs_modulus_gpa": 120.472, "mean_coordination": 5.324, "mean_bond_length_angstrom": 1.943, "formation_energy_ev_per_atom": -3.335, "bulk_modulus_gpa": 97.591, "shear_modulus_gpa": 46.541, "failures": [], "structure_from_the_learned_potential": {"cubic_cell_side_angstrom": 10.901, "positions_angstrom": {"Hf": [[5.372, 2.848, 10.879], [1.668, 8.609, 0.114], [6.793, 9.18, 9.444], [3.923, 0.17, 9.983], [6.488, 4.734, 2.251], [6.768, 5.936, 9.755], [5.289, 8.366, 4.865], [9.177, 3.927, 0.192], [3.07, 0.714, 4.876], [10.86, 1.048, 4.459], [3.47, 7.589, 8.401], [8.813, 0.804, 9.993], [10.781, 2.748, 7.9], [9.301, 7.867, 0.18], [6.157, 2.694, 5.38]], "O": [[6.305, 2.458, 2.104], [9.791, 4.215, 7.034], [2.909, 9.362, 9.448], [3.763, 9.66, 4.296], [6.995, 4.224, 0.164], [10.347, 9.276, 7.203], [8.002, 7.628, 9.421], [10.874, 8.389, 9.659], [5.546, 7.421, 8.968], [8.872, 2.941, 9.106], [4.972, 1.447, 4.421], [3.231, 5.639, 7.884], [2.929, 4.932, 4.643], [8.303, 9.886, 10.661], [10.245, 0.808, 8.555], [1.652, 2.01, 4.788], [5.616, 9.089, 0.239], [3.714, 0.483, 6.762], [0.115, 3.142, 10.01], [4.812, 4.64, 9.766], [0.703, 5.57, 5.905], [7.715, 2.358, 4.291], [9.057, 6.182, 5.353], [0.836, 0.433, 2.385], [2.038, 2.401, 1.001], [8.542, 2.031, 0.734], [0.286, 4.362, 1.143], [9.283, 0.08, 2.644], [10.096, 6.731, 7.715], [4.628, 4.18, 1.402], [2.255, 8.634, 2.038], [4.923, 6.501, 5.47], [8.848, 5.845, 10.735], [5.546, 4.312, 4.184], [1.61, 7.793, 7.707], [7.97, 10.567, 8.232], [7.688, 7.985, 1.392], [6.676, 2.037, 9.526], [1.825, 3.185, 7.806], [3.896, 2.106, 9.5], [2.508, 5.617, 1.682], [2.343, 10.778, 0.395], [5.366, 8.103, 2.843], [10.494, 0.62, 0.154], [5.697, 6.432, 0.836], [7.185, 2.32, 7.017], [10.318, 1.523, 6.311], [6.678, 10.608, 3.051], [0.598, 5.762, 3.365], [5.964, 10.098, 5.908], [5.283, 10.376, 8.571], [7.409, 6.133, 3.312], [4.603, 3.856, 6.455], [2.135, 7.406, 4.686], [9.306, 8.212, 3.538], [8.486, 4.097, 2.166], [10.202, 2.454, 3.246], [2.999, 7.095, 10.461], [4.174, 8.711, 6.836], [10.663, 9.197, 1.188], [2.424, 4.383, 10.25], [9.07, 10.616, 5.174], [4.99, 0.86, 0.646], [0.324, 6.911, 0.835], [3.376, 0.845, 2.693], [7.055, 4.624, 8.313], [1.316, 10.328, 4.672], [7.333, 8.249, 4.846]], "Si": [[7.374, 3.048, 8.423], [4.436, 4.993, 5.243], [1.306, 3.519, 0.112], [10.102, 5.68, 6.487], [1.612, 5.875, 4.641], [10.445, 10.738, 1.518], [4.807, 10.217, 6.997], [2.185, 0.927, 1.617], [0.911, 5.771, 1.79], [8.333, 7.068, 4.221], [6.058, 8.006, 1.398], [0.089, 8.044, 8.055]], "Ti": [[2.172, 8.934, 3.781], [3.743, 5.509, 0.328], [5.445, 0.916, 2.575], [3.373, 3.963, 8.324], [8.261, 9.756, 3.837], [8.542, 2.302, 2.668], [9.411, 10.784, 7.121]]}}, "structure_relaxed_by_dft": {"cubic_cell_side_angstrom": 10.886, "positions_angstrom": {"Hf": [[5.367, 2.849, 10.871], [1.665, 8.612, 0.107], [6.779, 9.162, 9.44], [3.892, 0.188, 9.944], [6.49, 4.731, 2.247], [6.762, 5.93, 9.749], [5.274, 8.356, 4.872], [9.159, 3.921, 0.18], [3.068, 0.702, 4.867], [10.853, 1.055, 4.453], [3.471, 7.576, 8.39], [8.806, 0.796, 9.976], [10.759, 2.733, 7.888], [9.289, 7.86, 0.187], [6.148, 2.67, 5.369]], "O": [[6.282, 2.45, 2.076], [9.762, 4.201, 7.032], [2.9, 9.351, 9.423], [3.745, 9.643, 4.293], [6.986, 4.215, 0.166], [10.333, 9.262, 7.174], [7.999, 7.618, 9.414], [10.863, 8.394, 9.645], [5.541, 7.42, 8.96], [8.858, 2.917, 9.087], [4.964, 1.43, 4.401], [3.231, 5.624, 7.878], [2.938, 4.923, 4.634], [8.287, 9.875, 10.659], [10.239, 0.792, 8.541], [1.652, 2.009, 4.788], [5.614, 9.075, 0.251], [3.705, 0.488, 6.763], [0.106, 3.139, 9.987], [4.812, 4.636, 9.766], [0.708, 5.56, 5.914], [7.696, 2.333, 4.265], [9.049, 6.192, 5.369], [0.83, 0.43, 2.386], [2.03, 2.397, 0.996], [8.521, 2.03, 0.723], [0.282, 4.36, 1.137], [9.253, 0.084, 2.621], [10.092, 6.715, 7.732], [4.621, 4.188, 1.403], [2.25, 8.619, 2.03], [4.936, 6.486, 5.489], [8.817, 5.842, 10.737], [5.551, 4.296, 4.18], [1.619, 7.79, 7.686], [7.963, 10.546, 8.225], [7.688, 7.996, 1.422], [6.652, 2.037, 9.509], [1.817, 3.174, 7.797], [3.878, 2.129, 9.473], [2.509, 5.616, 1.678], [2.335, 10.761, 0.39], [5.34, 8.072, 2.852], [10.487, 0.632, 0.15], [5.713, 6.426, 0.836], [7.184, 2.291, 6.999], [10.295, 1.523, 6.302], [6.651, 10.578, 3.027], [0.598, 5.756, 3.37], [5.965, 10.105, 5.891], [5.287, 10.375, 8.568], [7.411, 6.121, 3.316], [4.607, 3.838, 6.452], [2.147, 7.395, 4.69], [9.31, 8.209, 3.547], [8.478, 4.092, 2.16], [10.205, 2.455, 3.214], [2.991, 7.087, 10.435], [4.188, 8.706, 6.832], [10.65, 9.187, 1.185], [2.422, 4.381, 10.237], [9.053, 10.611, 5.149], [4.954, 0.857, 0.631], [0.316, 6.904, 0.838], [3.363, 0.841, 2.693], [7.046, 4.613, 8.307], [1.295, 10.322, 4.665], [7.318, 8.242, 4.832]], "Si": [[7.362, 3.034, 8.401], [4.443, 4.98, 5.244], [1.298, 3.515, 0.106], [10.091, 5.669, 6.496], [1.616, 5.862, 4.646], [10.427, 10.727, 1.512], [4.814, 10.216, 6.995], [2.176, 0.924, 1.614], [0.912, 5.765, 1.794], [8.33, 7.062, 4.225], [6.057, 8.0, 1.415], [0.096, 8.039, 8.041]], "Ti": [[2.151, 8.921, 3.774], [3.744, 5.509, 0.322], [5.424, 0.911, 2.554], [3.368, 3.941, 8.311], [8.245, 9.748, 3.815], [8.543, 2.3, 2.656], [9.392, 10.769, 7.101]]}}, "run_times": ["melt and quench on the learned potential PET-MAD-S 1.6 (with VASP's single points, to correct its pressure), 6 runs (96 to 102 atoms): 3,503 to 8,753 s each on 4 vCPUs (AMD EPYC, Intel Xeon).", "r²SCAN+rVV10 relaxation in VASP, 6 runs (96 to 102 atoms): 415 to 2,402 s each on 16 vCPUs (AMD EPYC, Intel Xeon).", "r²SCAN response to a field in VASP, 4 runs (102 atoms): 1,407 to 2,047 s each on 16 vCPUs (AMD EPYC).", "r²SCAN+rVV10 force constants in VASP, 4 runs (102 atoms): 532 to 1,478 s each on 16 vCPUs (AMD EPYC, Intel Xeon).", "r²SCAN+rVV10 elastic constants in VASP, 6 runs (96 to 102 atoms): 1,140 to 3,174 s each on 16 vCPUs (AMD EPYC, Intel Xeon).", "HSE06 levels in VASP, 4 runs (102 atoms): 186 to 270 s each on 16 vCPUs (AMD EPYC).", "r²SCAN optical spectrum in VASP, 4 runs (102 atoms): 571 to 1,959 s each on 16 vCPUs (AMD EPYC, Intel Xeon).", "r²SCAN response to a field in VASP (again, by damped steps, as the Born charges had missed their sum rule), 2 runs (102 atoms): 2,861 to 3,149 s each on 16 vCPUs (AMD EPYC)."]}